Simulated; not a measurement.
{"formula": "ZnCr2O4", "space_group": "Fd-3m", "property": "quasiparticle band gap", "method": {"name": "G₀W₀ from r²SCAN, without phonons or spin–orbit coupling, but for the values that name the coupling", "program": "VASP 6.6.1", "known_error": "In our tests on 16 magnetic insulators of 3d metals, G₀W₀ from r²SCAN missed the measured gap, mostly an optical one, by 0.35 eV on average and by 1.1 at worst, and was usually too narrow."}, "notes": ["The d orbitals of Cr are filled as in the ground state, but neither r²SCAN nor G₀W₀ has a U.", "Whether the gap is direct is judged in the zone of the magnetic cell, which is twice as large as the crystal's primitive cell and folds its bands.", "Excitations within a partly filled d shell can absorb light far below this gap.", "VASP gives the quasiparticle levels, in the ground state's magnetic order, and our own scripts extrapolate them in k-points and basis and interpolate them between k-points.", "The remaining notes are on the crystal's structure and ground state.", "r²SCAN+U can choose the wrong magnetic order, or give one to a crystal that really has none."], "caution": "The crystal's structure or ground state is in some doubt; see the notes after the results.", "structure": {"origin_choice": 2, "cell": {"a": 8.33}, "sites": [["Zn", "8a", 0.125, 0.125, 0.125], ["Cr", "16d", 0.5, 0.5, 0.5], ["O", "32e", 0.2612, 0.2612, 0.2612]], "relaxed_in": "r²SCAN+U (U = 1 eV on Cr)", "starting_structure": "a measured one from the Crystallography Open Database"}, "values": {"band_gap_eV": 3.94, "gap_type": "direct", "least_direct_gap_eV": 3.94, "numerical_error_eV": 0.17, "band_gap_with_spin_orbit_eV": 3.94, "band_gap_in_r²SCAN_eV": 2.64, "quasiparticle_weight_at_valence_top": 0.72, "quasiparticle_weight_at_conduction_bottom": 0.74}, "ground_state": {"method": "r²SCAN+U", "program": "our DFT code", "energy_above_hull_meV_per_atom": 0, "band_gap_eV": 3.09, "magnetic_order": "antiferromagnetic"}, "notes_on_the_results": {"notes": ["By their charge within the atoms' spheres, the states at the top are 70% Cr d and 21% O p, and those at the bottom 63% Cr d. In these runs r²SCAN's own gap is 2.64 eV. The electrons' permittivity ε∞, in the RPA on r²SCAN's orbitals, is 4.8 on the finest mesh, and 5.2 on the one before. The quasiparticles' weights Z are 0.72 at the top and 0.74 at the bottom.", "Convergence: meshes of 2 and 8 k-points, with the screening and the empty bands cut off at 100 eV, put the two edge states 4.14 eV apart. Extrapolating the mesh changes that by +0.01 eV, and extrapolating the basis by −0.21 eV. These steps are numerical, and only their sum is G₀W₀'s gap. The basis's effect was found on a coarse mesh, in the chemical cell with parallel spins, with cutoffs of up to 380 eV, and carried to these states by a fit on their orbitals. The gap's numerical error is about ±0.17 eV, mostly from the basis.", "With spin–orbit coupling and the spins along c, the gap is 3.94 eV. The shifts are those of like states in PBEsol+U, at the edges' k-points and others near them in energy. They are found in a fixed potential, so any reordering of the d orbitals is left out. Self-consistent r²SCAN+U was tried first, but didn't finish, or didn't reach this state or find its like levels.", "The remaining notes are on the crystal's structure and ground state.", "In its magnetic order, a distortion strains the crystal by up to 0.3%, which is averaged out in the structure that is given."]}, "run_times": {"this_property": ["VASP, G₀W₀@r²SCAN quasiparticle energies with ground states in r²SCAN+U and r²SCAN, 2 runs (100 eV screening cutoff, spin-polarised): 3.8 min (14 atoms, 4 k-points, 400 bands) and 12 min (28 atoms, 2 k-points, 800 bands) on 16 vCPUs (AMD EPYC).", "VASP, G₀W₀@r²SCAN quasiparticle energies with ground states in r²SCAN+U and r²SCAN, 3 runs (spin-polarised): from 10 min (14 atoms, 4 k-points, 1,440 bands, 260 eV screening cutoff) to 47 min (14 atoms, 4 k-points, 2,496 bands, 380 eV screening cutoff) on 32 vCPUs (AMD EPYC), summing to 84 min.", "VASP, r²SCAN+U band energies with and without spin–orbit coupling, including ground states in r²SCAN+U and r²SCAN, with its SCF unconverged (28 atoms, 2 k-points, spin-polarised): 47 min on 16 vCPUs (AMD EPYC).", "VASP, PBEsol+U band energies with and without spin–orbit coupling, including ground states in r²SCAN+U, r²SCAN and PBEsol+U (28 atoms, 2 k-points, spin-polarised): 10 min on 16 vCPUs (AMD EPYC).", "Together these used 65 vCPU-hours."]}}